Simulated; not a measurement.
{"formula": "Ti2Cu3", "space_group": "I4/mmm", "property": "surface energy and work function", "of": {"face": "(1 0 1)", "terminations": ["Cu, with Cu at 0.62 Å and Cu at 1.25 Å beneath it as cut", "Ti, with Ti at 0.63 Å beneath it as cut"]}, "method": {"name": "r²SCAN on a slab", "program": "dft", "known_error": "In our r²SCAN tests on four faces of Fe and Ni, work functions were 0.25 to 1.0 eV too low, and Fe's mean surface energy matched measurement; other magnets' are untested."}, "notes": ["The slab was started in the crystal's magnetic order, and no other was tried at the face.", "The surface stress is rough: in our test on one face of a metal, it went from 0.8 to 1.9 N/m with the mesh and the thickness.", "The moments are sizes, for each element's outermost atoms, however deep those lie. Each is within a sphere whose radius is about 0.4 of its atom's shortest bond, so a change in that bond at the face changes the value by that alone.", "The cut breaks 39.9 Ti–Cu (2.62 to 2.68 Å), 13.3 Cu–Cu (2.52 to 3.10 Å) and 8.9 Ti–Ti (3.10 Å) bonds per nm², for the two new faces together.", "The slab's two sides differ, so its energy and stress are their means, and any pair of numbers is in the order of the terminations.", "The slab is bare and stoichiometric. A learned potential (PET-OMat) chose its cut and starting positions, from which r²SCAN relaxed it, with its middle held. A reconstruction may have been missed, and no other thickness was tried.", "The remaining notes are on the crystal's structure and ground state.", "A real form can lie above another if it is made at high pressure or temperature. DFT can also misrank two forms, as r²SCAN puts rutile above anatase, and hcp Co above bcc.", "r²SCAN can give a metal moments that are too large, or that the real one lacks, and can choose the wrong order."], "caution": "The crystal's structure or ground state is in some doubt; see the notes after the results.", "values": {"mean_surface_energy_J_per_m2": 2.19, "work_function_eV": [4.27, 3.69], "mean_tensile_surface_stress_averaged_over_directions_N_per_m": 2.5, "outer_atoms_move_out_from_slab_middle_A": [{"Cu": -0.09}, {"Ti": -0.18}], "moment_within_spheres_of_topmost_atoms_μB": [{"Ti": 0.61}, {"Ti": 1.13}], "their_moment_within_spheres_in_the_crystal_μB": [{"Ti": 0.48}, {"Ti": 0.48}]}, "structure": {"cell": {"a": 3.099, "c": 14.207}, "sites": [["Ti", "4e", 0, 0, 0.3952], ["Cu", "2a", 0, 0, 0], ["Cu", "4e", 0, 0, 0.2062]], "relaxed_in": "r²SCAN", "starting_structure": "a calculated one from the Materials Project", "slab": {"atoms": 40, "thickness_A": 12.1, "surface_cell": {"a": 3.1, "b": 14.54, "gamma": 90.0}}}, "ground_state": {"method": "r²SCAN", "program": "dft", "energy_above_hull_meV_per_atom": 40, "magnetic_order": "antiferromagnetic", "kind_of_order_is_decided_in_this_method": false}, "notes_on_the_results": {"notes": ["Another cut of this face gives 2.18 J/m², as the mean of its two sides.", "Another cut of this face gives 2.17 J/m².", "The remaining notes are on the crystal's structure and ground state.", "Another structure of this formula, a measured one (COD 1525232) in space group P4/nmm, lies 38 meV per atom below the crystal.", "The magnetic order is undecided, since the lowest states are too close to rank with confidence."]}, "run_times": {"this_property": ["The learned potential PET-OMat, first guess at the structure, which DFT may not use (10 atoms): 8 s on 4 vCPUs (Intel Xeon).", "The learned potential PET-OMat, screening and relaxations of candidate slabs, 4 runs (at most 96 atoms): from 37 s (1 face) to 4.1 min (14 faces) on 16 vCPUs (AMD EPYC), summing to 7.6 min.", "r²SCAN relaxation in a fixed cell, 6 runs (spin-polarised, cell with vacuum): from 17 s (10 atoms, 144 k-points, 4 steps) to 5.8 min (40 atoms, 36 k-points, 6 steps) on 16 vCPUs (AMD EPYC), summing to 19 min.", "r²SCAN single point, 9 runs (spin-polarised): from 18 s (10 atoms, 324 k-points, cell with vacuum) to 4.2 min (40 atoms, 72 k-points, cell with vacuum) on 16 vCPUs (AMD EPYC), summing to 22 min.", "Together these used 13 vCPU-hours.", "These runs were for 6 cuts of its faces together."]}}